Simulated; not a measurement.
{"series": "Monolayers with Nb on the site of a cation beside C on the site of an anion", "what_changes": "the host", "about": "These values are gathered from the members' own records, and the series may have further members that aren't given here. A pair of members is compared in the methods that have both. The methods disagree on it if two put it in opposite orders, each by more than any stated margin, and it's otherwise too close to tell if one is within that margin. Signs are counted likewise. A percentage is null where the mean size is within the margin. Agreement between methods doesn't show that they're right.", "quantities": [{"quantity": "the neutral defect's formation energy, with every element from its own phase, in eV", "methods_and_checks": ["Plane-wave DFT, of single defects or pairs in free-standing monolayers, in cells of 72 to 252 sites at Γ, with no spin–orbit coupling. Each charge's lowest shape and spin was searched for, and charged cells are corrected to a lone defect. HSE06, r²SCAN+rVV10 and rev-vdW-DF2 are relaxed on their own lattices. The screened hybrid, whose exact exchange follows the sheet's screening, is a single point on HSE06's structure. X_Y is X on a site of Y, v a vacancy, ad an adatom and i an interstitial. The levels missed their lab check, by about 15% of the gap against 12 that were measured on substrates, and ordered those no better than chance. HSE06's type of doping was right in 24 of 26 cases. No formation energy was checked against a measurement."], "members": [{"member": "Nb_Mo–C_S in MoS₂", "HSE06": 3.58, "r²SCAN+rVV10": 3.49, "rev-vdW-DF2": 3.5}, {"member": "Nb_W–C_S in WS₂", "HSE06": 3.4, "r²SCAN+rVV10": 3.21, "rev-vdW-DF2": 3.23}, {"member": "Nb_W–C_Se in WSe₂", "HSE06": 2.44, "r²SCAN+rVV10": 2.21, "rev-vdW-DF2": 2.21}, {"member": "Nb_Mo–C_Se in MoSe₂", "HSE06": 2.89, "r²SCAN+rVV10": 2.77, "rev-vdW-DF2": 2.74}, {"member": "Nb_Mo–C_Te in MoTe₂", "HSE06": 2.01, "r²SCAN+rVV10": 1.87, "rev-vdW-DF2": 1.88}, {"member": "Nb_Hf–C_S in HfS₂", "note": "A carrier spreads over the cell, so this value depends on the cell's size. In r²SCAN+rVV10 it moves by +0.21 eV from Γ to the zone's boundary.", "HSE06": 6.68, "r²SCAN+rVV10": 6.34, "rev-vdW-DF2": 5.78}], "agreement": {"margin": 0.1, "all methods": {"on_each_member's_sign": {"agree": 6, "disagree": 0}, "on_each_pair's_order": {"agree": 15, "disagree": 0}}, "r²SCAN+rVV10 against HSE06": {"on_each_member's_sign": {"agree": 6, "disagree": 0}, "on_each_pair's_order": {"agree": 15, "disagree": 0}, "mean_difference": -0.185, "mean_absolute_difference_as_percent_of_the_mean_size": 5.3, "mean_absolute_difference_in_changes_between_members_as_percent_of_their_mean_size": 6.0}, "rev-vdW-DF2 against HSE06": {"on_each_member's_sign": {"agree": 6, "disagree": 0}, "on_each_pair's_order": {"agree": 15, "disagree": 0}, "mean_difference": -0.277, "mean_absolute_difference_as_percent_of_the_mean_size": 7.9, "mean_absolute_difference_in_changes_between_members_as_percent_of_their_mean_size": 16.2}}}, {"quantity": "the (+1/0) level, in eV above the middle of each method's own gap", "methods_and_checks": ["Plane-wave DFT, of single defects or pairs in free-standing monolayers, in cells of 72 to 252 sites at Γ, with no spin–orbit coupling. Each charge's lowest shape and spin was searched for, and charged cells are corrected to a lone defect. HSE06, r²SCAN+rVV10 and rev-vdW-DF2 are relaxed on their own lattices. The screened hybrid, whose exact exchange follows the sheet's screening, is a single point on HSE06's structure. X_Y is X on a site of Y, v a vacancy, ad an adatom and i an interstitial. The levels missed their lab check, by about 15% of the gap against 12 that were measured on substrates, and ordered those no better than chance. HSE06's type of doping was right in 24 of 26 cases. No formation energy was checked against a measurement."], "members": [{"member": "Nb_Mo–C_S in MoS₂", "note": "HSE06's gap is 2.22 eV.", "HSE06": -1.04, "screened hybrid": -1.03, "r²SCAN+rVV10": -1.01, "rev-vdW-DF2": -1.02}, {"member": "Nb_W–C_S in WS₂", "note": "HSE06's gap is 2.36 eV.", "HSE06": -1.27, "screened hybrid": -1.26, "r²SCAN+rVV10": -1.19, "rev-vdW-DF2": -1.16}, {"member": "Nb_W–C_Se in WSe₂", "note": "HSE06's gap is 2.08 eV.", "HSE06": -1.11, "screened hybrid": -1.11, "r²SCAN+rVV10": -1.06, "rev-vdW-DF2": -1.03}, {"member": "Nb_Mo–C_Se in MoSe₂", "note": "HSE06's gap is 1.98 eV.", "HSE06": -0.96, "screened hybrid": -0.95, "r²SCAN+rVV10": -0.92, "rev-vdW-DF2": -0.91}, {"member": "Nb_Mo–C_Te in MoTe₂", "note": "HSE06's gap is 1.57 eV.", "HSE06": -0.72, "screened hybrid": -0.69, "r²SCAN+rVV10": -0.68, "rev-vdW-DF2": -0.65}, {"member": "Nb_Hf–C_S in HfS₂", "note": "HSE06's gap is 2.18 eV. A carrier spreads over the cell at one of the two charges, so this value depends on the cell's size. In r²SCAN+rVV10 it moves by +0.13 eV from Γ to the zone's boundary. In HSE06 the charge 0 is never the lowest (negative U).", "HSE06": 0.03, "screened hybrid": -0.14, "r²SCAN+rVV10": -0.46, "rev-vdW-DF2": -0.57}], "agreement": {"margin": 0.1, "all methods": {"on_each_member's_sign": {"agree": 5, "disagree": 0, "too_close_to_tell": 1}, "on_each_pair's_order": {"agree": 12, "disagree": 0, "too_close_to_tell": 3}}, "screened hybrid against HSE06": {"on_each_member's_sign": {"agree": 5, "disagree": 0, "too_close_to_tell": 1}, "on_each_pair's_order": {"agree": 13, "disagree": 0, "too_close_to_tell": 2}, "mean_difference": -0.0183, "mean_absolute_difference_as_percent_of_the_mean_size": 4.5, "mean_absolute_difference_in_changes_between_members_as_percent_of_their_mean_size": 13.3}, "r²SCAN+rVV10 against HSE06": {"on_each_member's_sign": {"agree": 5, "disagree": 0, "too_close_to_tell": 1}, "on_each_pair's_order": {"agree": 13, "disagree": 0, "too_close_to_tell": 2}, "mean_difference": -0.0417, "mean_absolute_difference_as_percent_of_the_mean_size": 14.2, "mean_absolute_difference_in_changes_between_members_as_percent_of_their_mean_size": 37.5}, "rev-vdW-DF2 against HSE06": {"on_each_member's_sign": {"agree": 5, "disagree": 0, "too_close_to_tell": 1}, "on_each_pair's_order": {"agree": 12, "disagree": 0, "too_close_to_tell": 3}, "mean_difference": -0.045, "mean_absolute_difference_as_percent_of_the_mean_size": 18.1, "mean_absolute_difference_in_changes_between_members_as_percent_of_their_mean_size": 48.4}}}, {"quantity": "the (0/-1) level, in eV above the middle of each method's own gap", "methods_and_checks": ["Plane-wave DFT, of single defects or pairs in free-standing monolayers, in cells of 72 to 252 sites at Γ, with no spin–orbit coupling. Each charge's lowest shape and spin was searched for, and charged cells are corrected to a lone defect. HSE06, r²SCAN+rVV10 and rev-vdW-DF2 are relaxed on their own lattices. The screened hybrid, whose exact exchange follows the sheet's screening, is a single point on HSE06's structure. X_Y is X on a site of Y, v a vacancy, ad an adatom and i an interstitial. The levels missed their lab check, by about 15% of the gap against 12 that were measured on substrates, and ordered those no better than chance. HSE06's type of doping was right in 24 of 26 cases. No formation energy was checked against a measurement."], "members": [{"member": "Nb_Mo–C_S in MoS₂", "note": "HSE06's gap is 2.22 eV.", "HSE06": -0.2, "screened hybrid": -0.21, "r²SCAN+rVV10": -0.18, "rev-vdW-DF2": -0.21}, {"member": "Nb_W–C_S in WS₂", "note": "HSE06's gap is 2.36 eV.", "HSE06": -0.36, "screened hybrid": -0.33, "r²SCAN+rVV10": -0.3, "rev-vdW-DF2": -0.32}, {"member": "Nb_W–C_Se in WSe₂", "note": "HSE06's gap is 2.08 eV.", "HSE06": -0.33, "screened hybrid": -0.31, "r²SCAN+rVV10": -0.28, "rev-vdW-DF2": -0.29}, {"member": "Nb_Mo–C_Se in MoSe₂", "note": "HSE06's gap is 1.98 eV.", "HSE06": -0.21, "screened hybrid": -0.2, "r²SCAN+rVV10": -0.17, "rev-vdW-DF2": -0.22}, {"member": "Nb_Mo–C_Te in MoTe₂", "note": "HSE06's gap is 1.57 eV.", "HSE06": -0.14, "screened hybrid": -0.11, "r²SCAN+rVV10": -0.11, "rev-vdW-DF2": -0.13}, {"member": "Nb_Hf–C_S in HfS₂", "note": "HSE06's gap is 2.18 eV. A carrier spreads over the cell, so this is a shallow, band-like level whose depth is mostly set by the cell's size, above all in the screened hybrid. In r²SCAN+rVV10 it moves by -0.18 eV from Γ to the zone's boundary. In HSE06 the charge 0 is never the lowest (negative U).", "HSE06": -0.81, "screened hybrid": -0.84, "r²SCAN+rVV10": -0.58, "rev-vdW-DF2": -0.39}], "agreement": {"margin": 0.1, "all methods": {"on_each_member's_sign": {"agree": 6, "disagree": 0}, "on_each_pair's_order": {"agree": 6, "disagree": 0, "too_close_to_tell": 9}}, "screened hybrid against HSE06": {"on_each_member's_sign": {"agree": 6, "disagree": 0}, "on_each_pair's_order": {"agree": 10, "disagree": 0, "too_close_to_tell": 5}, "mean_difference": 0.00833, "mean_absolute_difference_as_percent_of_the_mean_size": 6.3, "mean_absolute_difference_in_changes_between_members_as_percent_of_their_mean_size": 10.9}, "r²SCAN+rVV10 against HSE06": {"on_each_member's_sign": {"agree": 6, "disagree": 0}, "on_each_pair's_order": {"agree": 10, "disagree": 0, "too_close_to_tell": 5}, "mean_difference": 0.0717, "mean_absolute_difference_as_percent_of_the_mean_size": 21.0, "mean_absolute_difference_in_changes_between_members_as_percent_of_their_mean_size": 29.1}, "rev-vdW-DF2 against HSE06": {"on_each_member's_sign": {"agree": 6, "disagree": 0}, "on_each_pair's_order": {"agree": 6, "disagree": 0, "too_close_to_tell": 9}, "mean_difference": 0.0817, "mean_absolute_difference_as_percent_of_the_mean_size": 25.9, "mean_absolute_difference_in_changes_between_members_as_percent_of_their_mean_size": 59.0}}}]}